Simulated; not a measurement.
{"formula": "Ba2Co9O14", "space_group": "R-3", "property": "refractive index and optical absorption", "method": {"name": "r²SCAN+U by independent particles, moved to HSE06's gap, without excitons, local fields, phonons or spin–orbit coupling", "program": "dft", "known_error": "We have no test on magnets, and in our tests on 54 other crystals with direct gaps over 1.2 eV, it missed the refractive index measured below the gap by 3% on average."}, "notes": ["Those differ slightly, which adds to the error of any difference between the runs, and can by itself fail a check.", "In a magnet one shift for all transitions is crude, and those within an ion's own shell, which colour many such crystals, are missing.", "The onsets share the error of HSE06's gap. In our tests on 44 magnetic insulators of 3d metals, HSE06 missed the measured gap, mostly an edge of absorption, by 0.7 eV on average, and was usually too wide.", "Coordinates of k are in the reciprocal axes of the conventional cell.", "The remaining notes are on the crystal's structure and ground state.", "In our tests on oxides, the gap in r²SCAN with a U missed measured ones by 0.5 eV on average, and was about as often too wide as too narrow.", "r²SCAN+U can choose the wrong magnetic order, or give one to a crystal that really has none.", "With a U, an order of the d orbitals can distort a crystal far more than it really does."], "values": {"refractive_index_at_long_wavelengths": 2.34, "electronic_permittivity": 5.47, "refractive_index_at_589_nm": 2.48, "refractive_index_at_589_nm_by_polarisation": {"across c": 2.48, "along c": 2.49}, "birefringence_at_long_wavelengths": 0.007, "birefringence_at_589_nm": 0.009, "abbe_number": 11, "onset_of_direct_absorption_at_1_per_μm_eV": 3.34, "onset_above_band_gap_eV": 0.11, "onset_of_direct_absorption_at_10_per_μm_eV": 3.45, "direct_absorption_at_589_nm_per_μm": 0, "efficiency_of_an_ideal_solar_cell_0.5_μm_thick_by_direct_absorption_percent": 2.0}, "structure": {"cell": {"a": 5.701, "c": 28.985}, "sites": [["Ba", "6c", 0, 0, 0.3824], ["Co", "3a", 0, 0, 0], ["Co", "3b", 0, 0, 0.5], ["Co", "6c", 0, 0, 0.0871], ["Co", "6c", 0, 0, 0.2662], ["Co", "9d", 0.5, 0, 0.5], ["O", "6c", 0, 0, 0.1998], ["O", "18f", 0.0265, 0.5127, 0.796], ["O", "18f", 0.0362, 0.5143, 0.6226]], "relaxed_in": "r²SCAN+U (U = 2.3 eV on Co)", "starting_structure": "a measured one from the Crystallography Open Database"}, "ground_state": {"method": "r²SCAN+U", "program": "dft", "energy_above_hull_meV_per_atom": 10, "magnetic_order": "ferromagnetic"}, "notes_on_the_results": {"notes": ["Every transition is moved up by 0.90 eV, which makes the least direct gap 3.23 eV, as in HSE06. That is also its band gap.", "The transition across r²SCAN+U's least direct gap, at a point near k = (0, 0.48, 0.63), is forbidden or nearly so: its Kane energy 2|p|²/m is under 0.01 eV. The first transition at that point whose mean Kane energy is 1 eV or more lies 0.74 eV higher.", "The polarisations' onsets lie close together: their spread, from where one reaches 1 per μm to where all do, is 0.05 eV.", "Up to 10 eV, the mean ε₂, smoothed, has peaks of 6.5 at 3.9 eV and 4.7 at 7.0 eV.", "The remaining notes are on the crystal's structure and ground state.", "The crystal's structure is within 0.1 Å of space group R-3m.", "The crystal's relaxation began in space group R-3m with 25 atoms in the primitive cell, and didn't keep that symmetry."]}, "run_times": {"this_property": ["HSE06 single point with band energies, 2 runs (25 atoms, 32 k-points, bands at 2 k-points, spin-polarised): 8.7 to 24 min each on 16 vCPUs (AMD EPYC).", "PBEsol+U single point, 3 runs (25 atoms, 16 k-points, spin-polarised): 24 s to 3.4 min each on 4 vCPUs (AMD EPYC), summing to 4.6 min.", "PBEsol+U search for the lowest filling of the orbitals (25 atoms, 16 k-points, spin-polarised, light settings): 6.2 min on 4 vCPUs (AMD EPYC).", "PBEsol+U single point, 5 runs (25 atoms, 16 k-points, spin-polarised): 19 to 28 s each on 4 vCPUs (AMD EPYC), summing to 2.0 min.", "r²SCAN+U single point with independent-particle optics, 2 runs (25 atoms, 196 k-points, spin-polarised): 4.1 min (1 k-point for the optics, 89 empty bands) and 18 min (119 empty bands) on 16 vCPUs (AMD EPYC).", "Together these used 15 vCPU-hours."]}}